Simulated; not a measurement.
{"formula": "NbNiTe5", "space_group": "Cmcm", "property": "Bader charges", "method": {"name": "r²SCAN+rVV10, with Bader's analysis of the density", "program": "our DFT code", "known_error": "In our tests on over 100 crystals, our DFT code's and VASP's mean charges of an element differed by 0.01 e in the median, and by about 0.3 e at most, in perchlorates, where our DFT code's match a calculation with all the electrons."}, "notes": ["Sites are numbered by element in the order of the structure's list, and are given only where an element's atoms differ by 0.05 e or more.", "A Bader charge is not an oxidation state: in a salt it's usually smaller, and in an alloy it also counts how the atoms share the space.", "Our own script averages the atoms' charges, and gives any maximum of the density on a bond between two like atoms of a non-metal or metalloid to those atoms.", "Electrons between the atoms, as in an electride, count as an atom's unless the density has a maximum there.", "The values leave out spin–orbit coupling."], "structure": {"cell": {"a": 3.683, "b": 13.386, "c": 15.109}, "sites": [["Ni", "4a", 0, 0, 0], ["Nb", "4c", 0, 0.4891, 0.25], ["Te", "4c", 0, 0.8293, 0.25], ["Te", "8f", 0, 0.1006, 0.1441], ["Te", "8f", 0, 0.3957, 0.0743]], "relaxed_in": "r²SCAN+rVV10", "starting_structure": "a calculated one from the Materials Project"}, "values": {"mean_charges_e": {"Ni": 0.04, "Nb": 1.27, "Te": -0.26}, "charges_of_unlike_sites_e": {"Te1": -0.39, "Te2": -0.34, "Te3": -0.13}, "mean_basin_volumes_Å3": {"Ni": 12.4, "Nb": 14.5, "Te": 31.9}}, "ground_state": {"method": "r²SCAN+rVV10", "program": "our DFT code", "energy_above_hull_meV_per_atom": 0, "magnetic_order": "none"}, "run_times": {"this_property": ["Our DFT code, r²SCAN+rVV10 single point with Bader charges (14 atoms, 324 k-points): 26 s on 16 vCPUs (AMD EPYC)."]}}